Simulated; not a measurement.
{"formula": "Cs3TlSe3", "space_group": "C2/m", "property": "orbital make-up of the electronic states", "method": {"name": "r²SCAN+rVV10, with Löwdin's projections of the states", "program": "our DFT code", "known_error": "In our tests on 61 crystals, our DFT code and VASP agreed within 0.05 eV on a centre and 1 point on a share nine times in ten, but another choice of orbitals often changes a share by 10 to 60% of itself, and typically moves a centre by 0.1 eV, or by 0.3 for an early metal's d and 0.7 for a metal's p."}, "notes": ["Our DFT code projects the states on free atoms' orbitals, made orthogonal by Löwdin's method, and our own script averages over energy, so counts and shares are approximate.", "A shell's centre is the mean energy of the middle 80% of its filled states, over all its element's atoms, and its marks are the means around their 10% and 90% points. Its count includes its share of the bonds, so a formally empty shell has one too.", "Energies are from the valence-band top, and states are counted down to −17 eV. A shell may have gaps between its marks, so its centre is a mean and needn't be a level. Weight in a distant band can pull a mark far out, and the centre too.", "The shares of the highest filled and the lowest empty state are means over any states that are degenerate with them. Those within 0.3 eV can differ, since a flatter band nearby can outweigh that state.", "The rest of the states lies in shells that aren't named, such as most elements' outer s, or in no orbital, as between the atoms. At the lowest empty state it is so large that the named shells are a poor description. Most metals' empty p shells aren't projected on, so their neighbours' counts and shares take in part of that weight.", "The empty d shell of Cs isn't projected on, so the other atoms' shares take in part of that weight.", "These states are calculated without spin–orbit coupling, which would split Cs 5p, Se 4p and Tl 6p.", "The remaining notes are on the crystal's structure and ground state.", "The gap in r²SCAN+rVV10 is typically 20 to 30% too narrow, by our tests."], "structure": {"cell": {"a": 9.723, "b": 14.216, "c": 8.593, "beta": 102.34}, "sites": [["Cs", "4g", 0, 0.1699, 0], ["Cs", "4h", 0, 0.2453, 0.5], ["Cs", "4i", 0.3903, 0, 0.1509], ["Tl", "4i", 0.1757, 0, 0.6564], ["Se", "4i", 0.1052, 0, 0.3315], ["Se", "8j", 0.2009, 0.3476, 0.2142]], "relaxed_in": "r²SCAN+rVV10", "starting_structure": "a calculated one from the Open Quantum Materials Database"}, "values": {"filled_shells": {"Cs 5p": {"electrons_per_atom": 6.0, "centre_eV": -7.92, "lower_mark_eV": -8.3, "upper_mark_eV": -7.7}, "Tl 6s": {"electrons_per_atom": 1.2, "centre_eV": -5.74, "lower_mark_eV": -11.4, "upper_mark_eV": -4.9}, "Tl 6p": {"electrons_per_atom": 1.6, "centre_eV": null, "lower_mark_eV": null, "upper_mark_eV": -1.1}, "Se 4p": {"electrons_per_atom": 5.0, "centre_eV": -0.73, "lower_mark_eV": -3.0, "upper_mark_eV": -0.1}}, "shares_within_0.3_eV_of_the_valence_band_top_percent": {"Se 4p": 95, "the rest": 5}, "shares_within_0.3_eV_of_the_conduction_band_bottom_percent": {"Se 4p": 42, "Tl 6s": 22, "Tl 6p": 1, "the rest": 35}, "shares_of_the_highest_filled_state_percent": {"Se 4p": 95, "the rest": 5}, "shares_of_the_lowest_empty_state_percent": {"Se 4p": 34, "Tl 6s": 16, "the rest": 50}}, "ground_state": {"method": "r²SCAN+rVV10", "program": "our DFT code", "energy_above_hull_meV_per_atom": 6, "magnetic_order": "none"}, "notes_on_the_results": {"notes": ["Part of Tl 6p lies far down, among the s bands, which pull its lower mark down to −12.0 eV, and can pull its centre too, which comes out at −4.18 eV, so neither is given as a value.", "The highest energy at which Cs 5p holds most of the states is −7.63 eV, and the next band begins 2.20 eV above that.", "The remaining notes are on the crystal's structure and ground state.", "The crystal lies 6 meV per atom above another structure of this formula, one built by analogy with a form of Cs₃GaSe₃, in space group P2_1/c."]}, "run_times": {"this_property": ["Our DFT code, r²SCAN+rVV10 single point with density of states (14 atoms, 48 k-points, 7×7×7 k-mesh for the density of states): 69 s on 16 vCPUs (Intel Xeon)."]}}